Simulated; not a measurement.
{"formula": "K3Na2ZnF9", "space_group": "P-3m1", "property": "orbital make-up of the electronic states", "method": {"name": "r²SCAN, with Löwdin's projections of the states", "program": "our DFT code", "known_error": "In our tests on 61 crystals, our DFT code and VASP agreed within 0.05 eV on a centre and 1 point on a share nine times in ten, but another choice of orbitals often changes a share by 10 to 60% of itself, and typically moves a centre by 0.1 eV, or by 0.3 for an early metal's d and 0.7 for a metal's p."}, "notes": ["Our DFT code projects the states on free atoms' orbitals, made orthogonal by Löwdin's method, and our own script averages over energy, so counts and shares are approximate.", "A shell's centre is the mean energy of the middle 80% of its filled states, over all its element's atoms, and its marks are the means around their 10% and 90% points. Its count includes its share of the bonds, so a formally empty shell has one too.", "What a shell has below the lowest energy that is counted, as in the 2s bands of N, O and F, is left out, so its count can be short.", "In our tests against measurement (in arXiv:1505.05245 and arXiv:2007.11150), r²SCAN put the d states of Zn and Cd 1.6 to 3.2 eV too high.", "Energies are from the Fermi level, and states are counted down to −12 eV, or −17 for K 3p and Zn 3d. A shell may have gaps between its marks, so its centre is a mean and needn't be a level. Weight in a distant band can pull a mark far out, and the centre too.", "Densities of states are of both spins, and are converged to about 5%, except beside narrow peaks and in dips. Those at the Fermi level are averaged over about 0.1 eV, so beside a steep edge they take in its tail.", "The empty d shell of K isn't projected on, though those of Ca, Sr and Ba are. So the other atoms' figures take in part of that weight, and can read up to about a fifth higher than they would beside one of those three.", "The rest of the states lies in shells that aren't named, such as most elements' outer s, or in no orbital, as between the atoms. Most metals' empty p shells aren't projected on, so their neighbours' counts and shares take in part of that weight.", "The remaining notes are on the crystal's structure and ground state.", "Without a U, r²SCAN can turn an insulating oxide or halide with moments into a metal.", "r²SCAN can give a metal moments that are too large, or that the real one lacks, and can choose the wrong order."], "caution": "The crystal's structure or ground state is in some doubt; see the notes after the results.", "structure": {"cell": {"a": 5.833, "c": 7.41}, "sites": [["K", "1a", 0, 0, 0], ["K", "2d", "1/3", "2/3", 0.3129], ["Na", "2d", "1/3", "2/3", 0.8157], ["Zn", "1b", 0, 0, 0.5], ["F", "3e", 0.5, 0, 0], ["F", "6i", 0.1543, 0.8457, 0.6481]], "relaxed_in": "r²SCAN", "starting_structure": "a calculated one from the Alexandria database"}, "values": {"filled_shells": {"K 3p": {"electrons_per_atom": 6.0, "centre_eV": -10.06, "lower_mark_eV": -10.1, "upper_mark_eV": -10.0}, "Zn 3d": {"electrons_per_atom": 9.6, "centre_eV": -5.12, "lower_mark_eV": -6.0, "upper_mark_eV": -2.4}, "F 2p": {"electrons_per_atom": 5.7, "centre_eV": -1.56, "lower_mark_eV": -3.6, "upper_mark_eV": -0.7}}, "states_at_the_fermi_level_per_eV_per_atom": 0.8, "mean_states_per_eV_per_atom_in_ranges_from_the_fermi_level": {"−1.5 to 0 eV": 1.22, "−0.3 to 0 eV": 0.34, "0 to 0.3 eV": 0.44, "0 to 1.5 eV": 0.088}, "shares_at_the_fermi_level_percent": {"F 2p": 85, "Zn 3d": 13, "the rest": 1}, "states_at_the_fermi_level_per_eV_per_atom_of_its_element": {"Zn 3d": 1.63, "F 2p": 1.14}}, "ground_state": {"method": "r²SCAN", "program": "our DFT code", "energy_above_hull_meV_per_atom": 45, "magnetic_order": "ferromagnetic"}, "notes_on_the_results": {"notes": ["Within 1.5 eV of the Fermi level the density of states, per eV and atom and averaged over about 0.1 eV, is highest (2.27) at −1.20 eV. It stays above half of that from −1.98 to −0.68 eV, which reaches beyond those 1.5 eV. Within 1.5 eV of the Fermi level it is lowest (0.000) at the upper end of that range.", "The remaining notes are on the crystal's structure and ground state.", "The Zn ions lie on a symmetry axis and, by a rough count from the net moment, may have their d level partly filled. Uniform strains that split it led to no clearly lower state, but no run started from a Jahn–Teller distortion that alternates from ion to ion. So r²SCAN could have missed a gap that needs such a distortion, or an order of the orbitals or charges.", "The ground state's Fermi level lies about 0.2 eV below a gap of about 7.0 eV, with 2 holes between them for every 15 atoms."]}, "run_times": {"this_property": ["Our DFT code, r²SCAN single point with density of states (15 atoms, 245 k-points, 1,521-point k-mesh for the density of states, spin-polarised): 56 s on 16 vCPUs (Intel Xeon)."]}}